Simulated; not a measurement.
{"formula": "Sc2Rh2O7", "space_group": "Fd-3m", "property": "magnetocrystalline anisotropy and orbital moments", "method": {"name": "r²SCAN with spin–orbit coupling, by second variation with a local stand-in for r²SCAN's exchange–correlation kernel in the spins' response", "program": "dft", "known_error": "On 20 ferromagnetic metals in our tests, given their measured structures and orders, it had the measured easy direction for 15 and the anisotropy constant within a factor of two for 10, but another order can reverse its sign."}, "notes": ["These values belong to the calculated collinear order, which may well not be the real one, and another order would have others.", "The finest k-mesh has 216 points, with 134 empty bands and a smearing of 0.1 eV.", "By its cubic symmetry the crystal has no anisotropy of second order.", "An element's sites are numbered as they come in the structure.", "The remaining notes are on the crystal's structure and ground state.", "Without a U, r²SCAN can turn an insulating oxide or halide with moments into a metal.", "r²SCAN can give a metal moments that are too large, or that the real one lacks, and can choose the wrong order."], "caution": "The crystal's structure or ground state is in some doubt; see the notes after the results.", "values": {"anisotropy_constant_MJ_per_m3": null}, "structure": {"origin_choice": 2, "cell": {"a": 9.801}, "sites": [["Sc", "16c", 0, 0, 0], ["Rh", "16d", 0.5, 0.5, 0.5], ["O", "8a", 0.125, 0.125, 0.125], ["O", "48f", 0.4065, 0.125, 0.125]], "relaxed_in": "r²SCAN", "starting_structure": "a calculated one from the Alexandria database"}, "ground_state": {"method": "r²SCAN", "program": "dft", "energy_above_hull_meV_per_atom": 71, "magnetic_order": "ferromagnetic"}, "notes_on_the_results": {"notes": ["None of the figures below is given as a value, since it is an oxide or a halide that comes out as a metal, which is often false and then spoils the anisotropy.", "Spin–orbit coupling is added to the collinear state by second variation. In r²SCAN the spin moments within atomic spheres are Rh 0.55, O2 0.09 μB. The net spin moment gives μ₀M = 0.20 T.", "Orbital moments within atomic spheres, in second variation, with the spins along a, and positive where parallel to the atom's spin: Rh 0.068; O2 0.006 μB.", "The remaining notes are on the crystal's structure and ground state.", "The Rh ions lie on a symmetry axis and, by a rough count from the net moment, may have their d level partly filled, and no run started from a Jahn–Teller distortion that alternates from ion to ion. So r²SCAN could have missed a gap that needs such a distortion, or an order of the orbitals or charges.", "The ground state leaves out spin–orbit coupling, which is strong on Rh, and can change or remove the moments, and with them the order and any gap."]}, "run_times": {"this_property": ["r²SCAN single point with force-theorem magnetic anisotropy (22 atoms, 6×6×6 k-mesh, spin-polarised): 41 s on 16 vCPUs (AMD EPYC)."]}}